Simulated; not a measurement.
{"material": "amorphous Si₆₅Al₁₈B₁₇ oxynitride with 64% N", "nominal_atomic_percent": {"Al": 7.55, "B": 7.14, "N": 37.14, "O": 20.89, "Si": 27.28}, "how_its_cells_were_made": "The learned potential PET-MAD-S 1.6 cooled 6 melts of about 100 atoms (starting temperature 4100 to 4300 K) at 110 to 120 K/ps, with its pressure corrected to DFT's, to 45% of their starting temperature, and then to 300 K in a few ps. VASP, in r²SCAN+rVV10 without spin, then relaxed each glass's atoms and volume at 0 K. Springs kept the hot anions from pairing. So fast a quench leaves more disorder than a real glass has, and the composition may really crystallise or unmix.", "caution": "Some of these results are doubtful; see the notes after them.", "cells": 6, "density": {"method": "The volume that VASP's r²SCAN+rVV10 gave after the learned potential's quench.", "known_error": "It was 4% from the measured density (root mean square) in 45 oxide glasses and dense films.", "g_per_cm3": 2.86}, "thermal_conductivity": {"method": "Calculated by the harmonic theory of Allen and Feldman, in r²SCAN+rVV10 without spin, by our plane-wave PAW DFT code. That relaxed each cell's atoms again at its volume, to 0.003 eV/Å, and found its force constants by perturbation theory, at 500 eV and Γ. They were interpolated to 4×4×4 wavevectors, with the long-ranged forces of the Born charges. A mode's diffusivity sums its couplings to the others by the heat flux, and we gave that sum's delta function a Gaussian's standard deviation of 1.8 to 1.9 meV, which is four spacings of the lower half of the modes. The modes have Bose–Einstein statistics, and the structure is frozen at every temperature. Anharmonicity, the long free paths of sound waves, any electrons' heat and a film's interfaces are left out.", "known_error": "It usually reads low, and it failed its check on films. For about 55 bulk oxide glasses at room temperature, it gave a median 0.8 of the measured value, and 0.65 to 1.1 for eight in ten. About a quarter of those were measured as diffusivities, which we multiplied by our own heat capacities. For 19 oxide and nitride films the median was 0.8 too, but that range was 0.5 to 1.6, and it predicted the changes between one laboratory's films no better than assuming none. In–Zn and In–Ga–Zn oxides read 0.45 to 0.75, and no oxide of Hf or Zr could be checked. Other temperatures are nearly unchecked, and the cold values can be much lower still, as Si₃N₄'s was at 100 K.", "numerical_tests": "In tests on three to fourteen oxide cells each, other k-points, a higher cutoff or HSE06 moved the value at 300 K by under 2%. Twice the atoms moved Al₂O₃'s by 2%, and SiO₂'s by −1 ± 8%. VASP's force constants, with our own sum, agreed within 3% in two cells.", "cautions": ["Some of these results are doubtful; see the notes after them."], "at_300_k_w_per_m_k": 1.23, "its_standard_error_over_the_cells": 0.02, "by_cell_at_300_k_w_per_m_k": {"1": 1.15, "2": 1.21, "3": 1.24, "4": 1.21, "5": 1.29, "6": 1.29}, "thermal_diffusivity_at_300_k_mm2_per_s": 0.59, "by_temperature_w_per_m_k": {"100 K": 0.459, "150 K": 0.734, "200 K": 0.948, "250 K": 1.11, "300 K": 1.23, "400 K": 1.4, "500 K": 1.5, "600 K": 1.56}, "notes_on_the_results": {"cautions": ["In every cell, halving or doubling the Gaussian changes the value at 100 K by 11 to 16%."]}}, "minimum_thermal_conductivity": {"method": "Cahill and Pohl's formula, for comparison, with the speeds of sound from Voigt's averages of VASP's r²SCAN+rVV10 elastic constants. For those a learned potential proposed how the ions follow a strain.", "known_error": "For about 75 oxides and nitrides, the value at 300 K was a median 1.0 times the measured one, and 0.7 to 1.6 for eight in ten. Such cells' Young's moduli average about a fifth under the measured ones, so the speeds are probably a tenth low.", "longitudinal_and_transverse_speeds_km_per_s": [9.04, 5.19], "at_300_k_w_per_m_k": 1.5, "at_high_temperature_w_per_m_k": 2.2}, "thermodynamics": {"method": "Our harmonic sums over the same r²SCAN+rVV10 modes of our DFT code, at constant volume.", "known_error": "They weren't checked against measurements. They leave out anharmonicity, expansion, the glass transition and the configurational entropy.", "heat_capacity_j_per_g_k": {"100 K": 0.188, "150 K": 0.345, "200 K": 0.492, "250 K": 0.62, "300 K": 0.728, "400 K": 0.893, "500 K": 1.0, "600 K": 1.08}, "vibrational_entropy_at_300_k_j_per_k_and_mole_of_atoms": 10.7, "zero_point_energy_mev_per_atom": 112.0}, "vibrations": {"method": "Our sums over the same harmonic r²SCAN+rVV10 modes and Allen–Feldman diffusivities of our DFT code, with the cells pooled. A participation ratio is 1 where all atoms share a mode's energy equally.", "known_error": "They weren't checked against measurements. In four cells of various glasses, VASP's wavenumbers agreed within about 5 cm⁻¹ (root mean square). So small a cell describes the lowest band poorly, and overstates a localised mode's participation ratio.", "columns": ["per cent of the modes", "their mean diffusivity in mm²/s", "per cent of the conductivity at 300 K", "their mean participation ratio at Γ", "per cent of the infrared intensity at Γ, by the Born charges of every cell"], "by_wavenumber_per_cm": {"0 to 100": [1.4, 1.944, 8.0, 0.24, 0.1], "100 to 200": [8.1, 0.87, 20.5, 0.44, 0.6], "200 to 300": [11.8, 0.7, 22.3, 0.45, 1.4], "300 to 400": [12.7, 0.626, 19.2, 0.47, 3.2], "400 to 500": [11.4, 0.524, 12.6, 0.46, 6.5], "500 to 600": [9.0, 0.453, 7.3, 0.42, 5.8], "600 to 700": [9.0, 0.338, 4.4, 0.37, 7.5], "700 to 800": [8.1, 0.23, 2.1, 0.3, 12.0], "800 to 900": [7.5, 0.201, 1.3, 0.21, 17.8], "900 to 1000": [7.5, 0.206, 1.1, 0.18, 16.6], "1000 to 1100": [6.0, 0.232, 0.7, 0.18, 10.7], "1100 to 1200": [3.9, 0.213, 0.3, 0.12, 6.9], "1200 to 1300": [1.8, 0.146, 0.1, 0.06, 4.7], "1300 to 1400": [1.0, 0.117, 0.0, 0.05, 3.0], "1400 to 1500": [0.6, 0.066, 0.0, 0.03, 1.8], "1500 to 1600": [0.1, 0.049, 0.0, 0.02, 0.3], "1800 to 1900": [0.1, 0.016, 0.0, 0.02, 0.3], "1900 to 2000": [0.1, 0.024, 0.0, 0.02, 0.6]}}, "dielectric_response": {"method": "Perturbation theory in r²SCAN+rVV10 by our DFT code, on a shifted 2×2×2 mesh, with the ions' part from the harmonic modes at Γ. One soft mode can dominate that part in a cell, so these are medians over every cell.", "known_error": "These weren't themselves checked against measurements. In 356 oxide cells both constants were a median 2% above those of a method in VASP, whose static constant erred by about 25% against measured oxides. That one was 1.6 to 1.8 times too high for five of nine films with much La or Zr, and only 0.4 to 0.6 of the four highest measured constants, those of Nb₂O₅, SrTa₂O₆, LaLuO₃ and a bismuth borate.", "electronic_dielectric_constant": 3.51, "static_dielectric_constant": 7.42, "mean_born_charges_e": {"Al": 2.83, "B": 2.1, "N": -2.29, "O": -1.94, "Si": 3.26}}, "notes_on_the_results": {"caution": ["In these cells, as last relaxed in r²SCAN+rVV10 by our DFT code, boron has only two neighbours within 2 Å at 3 of 43 sites. The learned potential's fast quench often leaves such atoms, which a real glass needn't have. In r²SCAN+rVV10, cells with them typically have a harmonic mode at 1,800 to 2,100 cm⁻¹, which cells without them lack."]}, "run_times": ["r²SCAN+rVV10 relaxation, perturbation theory with a field and Allen–Feldman sums in our DFT code, 6 runs (98 to 100 atoms): 332 to 418 s each on 16 vCPUs (AMD EPYC)."]}